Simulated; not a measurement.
{"formula": "Mn2IrS4", "space_group": "P4_122", "property": "phonon spectrum", "method": {"name": "harmonic phonons by finite displacements in r²SCAN", "program": "The DFT code for the forces and phonopy 4.13 for the interpolation, with our own scripts for the force constants and sums", "known_error": "In our tests of r²SCAN on magnetic insulators, mostly with a U, the highest optical frequency at Γ, without any longitudinal shift, was typically 1% from the measured one and at worst 35% (17 crystals), and the entropy, which lacks the spins' part, up to 22% too low (4)."}, "notes": ["The force constants are from frozen waves at 6 distinct wavevectors, on a superlattice that is at least 14 Å across.", "Its magnetic state has less symmetry than its space group, as has any distortion that comes with it, which can split modes, and where it makes two kinds of one named point, the softer is listed.", "The sums over the modes are given whether or not the crystal survives to each temperature, and leave out anharmonicity, thermal expansion and the spins' part.", "An instability between the calculated wavevectors could be missed, as could a weak one to a uniform strain.", "The Debye temperature is that of a Debye spectrum with the same mean frequency, and can lie far from the usual one, which rests on the sound waves.", "The dispersion's lines are in the reciprocal axes of the conventional cell, and run from Γ up to the wave that doubles the primitive cell. A point with * is interpolated, which is least sure for the lowest branches, and can make a real mode imaginary. The moments make some equivalent directions unlike. Each line is only one of those, and its indices don't say which. Without the LO–TO splitting, its longitudinal modes may be too low at ζ = 0, and any interpolated point is less sure.", "The values leave out spin–orbit coupling.", "The remaining notes are on the crystal's structure and ground state.", "r²SCAN can choose the wrong magnetic order, or give one to a crystal that really has none."], "caution": "Some of these results are doubtful; see the notes after them.", "structure": {"cell": {"a": 7.18, "c": 9.991}, "sites": [["Mn", "4a", 0, 0.2452, 0], ["Mn", "4c", 0.2583, 0.2583, 0.375], ["Ir", "4b", 0.5, 0.2465, 0], ["S", "8d", 0.0168, 0.2587, 0.7582], ["S", "8d", 0.2589, 0.4725, 0.9867]], "relaxed_in": "r²SCAN", "starting_structure": "a calculated one from the Alexandria database"}, "values": {"has_imaginary_modes": false, "highest_frequency_cm-1": 395, "optical_frequencies_at_gamma_cm-1": [72, 74, 81, 85, 104, 105, 105, 109, 109, 110, 118, 120, 120, 124, 133, 133, 135, 137, 137, 146, 146, 146, 147, 149, 152, 173, 173, 182, 184, 193, 201, 202, 202, 202, 202, 209, 227, 227, 230, 246, 246, 256, 256, 257, 261, 277, 278, 278, 286, 288, 291, 292, 292, 301, 303, 303, 308, 312, 314, 314, 316, 318, 319, 319, 320, 331, 337, 337, 337, 343, 344, 344, 358, 358, 358, 360, 361, 367, 389, 389, 390], "frequencies_at_zone_boundary_cm-1": {"Z": [43, 43, 44, 44, 74, 74, 97, 97, 101, 101, 112, 112, 113, 113, 116, 116, 117, 117, 132, 132, 141, 141, 143, 143, 146, 146, 158, 158, 184, 184, 187, 187, 196, 196, 197, 197, 202, 202, 212, 212, 237, 237, 242, 242, 255, 255, 260, 260, 271, 271, 287, 287, 289, 289, 292, 292, 303, 303, 307, 307, 312, 312, 314, 314, 319, 319, 321, 321, 336, 336, 341, 341, 344, 344, 347, 347, 357, 357, 361, 361, 379, 379, 392, 392], "X": [49, 56, 60, 68, 82, 83, 90, 93, 97, 103, 106, 108, 112, 113, 114, 118, 119, 122, 125, 127, 133, 139, 153, 156, 156, 160, 168, 170, 170, 174, 181, 183, 188, 188, 192, 194, 198, 205, 209, 228, 232, 239, 244, 247, 252, 256, 262, 264, 269, 274, 282, 282, 287, 291, 292, 294, 301, 303, 306, 307, 311, 312, 314, 315, 318, 320, 325, 327, 330, 332, 336, 339, 339, 344, 344, 353, 355, 358, 359, 360, 367, 389, 389, 393], "R": [52, 52, 56, 56, 81, 81, 87, 87, 95, 95, 110, 110, 114, 114, 118, 118, 128, 128, 132, 132, 135, 135, 146, 146, 162, 162, 168, 168, 174, 174, 179, 179, 192, 192, 196, 196, 203, 203, 212, 212, 237, 237, 244, 244, 253, 253, 259, 259, 270, 270, 282, 282, 287, 287, 294, 294, 304, 304, 306, 306, 312, 312, 314, 314, 320, 320, 327, 327, 332, 332, 337, 337, 344, 344, 345, 345, 355, 355, 361, 361, 377, 377, 394, 394], "M": [65, 70, 72, 72, 75, 80, 80, 91, 108, 111, 114, 115, 115, 120, 120, 120, 127, 127, 134, 134, 140, 145, 147, 147, 154, 154, 155, 158, 166, 173, 177, 177, 189, 189, 192, 198, 207, 207, 211, 220, 241, 244, 244, 251, 256, 256, 259, 261, 264, 277, 277, 280, 284, 286, 291, 291, 304, 305, 305, 308, 310, 314, 314, 317, 321, 321, 322, 323, 325, 333, 333, 334, 338, 338, 342, 353, 355, 355, 357, 360, 367, 389, 389, 395], "A": [76, 76, 77, 77, 87, 87, 89, 89, 89, 89, 101, 101, 117, 117, 119, 119, 125, 125, 139, 139, 142, 142, 145, 145, 160, 160, 162, 162, 176, 176, 181, 181, 184, 184, 190, 190, 206, 206, 211, 211, 242, 242, 249, 249, 255, 255, 258, 258, 268, 268, 281, 281, 286, 286, 290, 290, 303, 303, 309, 309, 312, 312, 315, 315, 324, 324, 324, 324, 327, 327, 336, 336, 338, 338, 344, 344, 356, 356, 359, 359, 376, 376, 395, 395]}, "dispersion_cm-1": {"(ζ, 0, 0)": {"ζ = 0": [0, 0, 0, 72, 74, 81, 85, 104, 105, 105, 109, 109, 110, 118, 120, 120, 124, 133, 133, 135, 137, 137, 146, 146, 146, 147, 149, 152, 173, 173, 182, 184, 193, 201, 202, 202, 202, 202, 209, 227, 227, 230, 246, 246, 256, 256, 257, 261, 277, 278, 278, 286, 288, 291, 292, 292, 301, 303, 303, 308, 312, 314, 314, 316, 318, 319, 319, 320, 331, 337, 337, 337, 343, 344, 344, 357, 358, 358, 360, 361, 367, 389, 389, 390], "ζ = 1/4*": [27, 31, 55, 73, 77, 84, 88, 91, 103, 104, 106, 107, 112, 113, 115, 120, 125, 127, 129, 131, 134, 137, 144, 144, 154, 160, 163, 166, 170, 176, 178, 182, 191, 196, 197, 198, 201, 205, 209, 228, 230, 233, 244, 248, 254, 255, 260, 263, 272, 277, 279, 285, 286, 291, 292, 293, 302, 303, 304, 307, 312, 314, 315, 315, 318, 319, 321, 321, 329, 336, 336, 339, 341, 344, 344, 355, 356, 359, 359, 361, 367, 388, 389, 392], "ζ = 1/2": [49, 56, 60, 68, 82, 83, 90, 93, 97, 103, 106, 108, 112, 113, 114, 118, 119, 122, 125, 127, 133, 139, 153, 156, 156, 160, 168, 170, 170, 174, 181, 183, 188, 188, 192, 194, 198, 205, 209, 228, 232, 239, 244, 247, 252, 256, 262, 264, 269, 274, 282, 282, 287, 291, 292, 294, 301, 303, 306, 307, 311, 312, 314, 315, 318, 320, 325, 327, 330, 332, 336, 339, 339, 344, 344, 353, 355, 358, 359, 360, 367, 389, 389, 393]}, "(ζ, ζ, 0)": {"ζ = 0": [0, 0, 0, 72, 74, 81, 85, 104, 105, 105, 109, 109, 110, 118, 120, 120, 124, 133, 133, 135, 137, 137, 146, 146, 146, 147, 149, 152, 173, 173, 182, 184, 193, 201, 202, 202, 202, 202, 209, 227, 227, 230, 246, 246, 256, 256, 257, 261, 277, 278, 278, 286, 288, 291, 292, 292, 301, 303, 303, 308, 312, 314, 314, 316, 318, 319, 319, 320, 331, 337, 337, 337, 343, 344, 344, 357, 358, 358, 360, 361, 367, 389, 389, 390], "ζ = 1/4*": [41, 43, 68, 76, 82, 85, 88, 89, 100, 103, 104, 108, 113, 115, 117, 118, 120, 123, 131, 136, 138, 141, 144, 146, 149, 161, 165, 169, 170, 172, 174, 184, 189, 193, 194, 197, 203, 204, 209, 226, 232, 237, 245, 247, 253, 256, 261, 265, 270, 277, 278, 284, 287, 288, 291, 293, 302, 304, 305, 307, 312, 313, 315, 316, 318, 319, 322, 323, 328, 335, 337, 338, 341, 343, 343, 353, 356, 358, 359, 360, 367, 388, 389, 393], "ζ = 1/2": [65, 70, 72, 72, 75, 80, 80, 91, 108, 111, 114, 115, 115, 120, 120, 120, 127, 127, 134, 134, 140, 145, 147, 147, 154, 154, 155, 158, 166, 173, 177, 177, 189, 189, 192, 198, 207, 207, 211, 220, 241, 244, 244, 251, 256, 256, 259, 261, 264, 277, 277, 280, 284, 286, 291, 291, 304, 305, 305, 308, 310, 314, 314, 317, 321, 321, 322, 323, 325, 333, 333, 334, 338, 338, 342, 353, 355, 355, 357, 360, 367, 389, 389, 395]}, "(0, 0, ζ)": {"ζ = 0": [0, 0, 0, 72, 74, 81, 85, 104, 105, 105, 109, 109, 110, 118, 120, 120, 124, 133, 133, 135, 137, 137, 146, 146, 146, 147, 149, 152, 173, 173, 182, 184, 193, 201, 202, 202, 202, 202, 209, 227, 227, 230, 246, 246, 256, 256, 257, 261, 277, 278, 278, 286, 288, 291, 292, 292, 301, 303, 303, 308, 312, 314, 314, 316, 318, 319, 319, 320, 331, 337, 337, 337, 343, 344, 344, 357, 358, 358, 360, 361, 367, 389, 389, 390], "ζ = 1/4*": [22, 22, 39, 61, 63, 89, 92, 99, 102, 106, 108, 110, 111, 114, 118, 118, 119, 126, 132, 135, 137, 140, 144, 145, 146, 148, 154, 156, 176, 180, 184, 187, 193, 199, 199, 200, 201, 206, 206, 220, 231, 235, 242, 247, 254, 256, 258, 261, 271, 275, 285, 286, 289, 291, 292, 292, 302, 302, 306, 307, 312, 313, 314, 315, 319, 319, 320, 320, 333, 337, 338, 340, 343, 343, 344, 354, 356, 359, 360, 361, 372, 384, 391, 392], "ζ = 1/2": [43, 43, 44, 44, 74, 74, 97, 97, 101, 101, 112, 112, 113, 113, 116, 116, 117, 117, 132, 132, 141, 141, 143, 143, 146, 146, 158, 158, 184, 184, 187, 187, 196, 196, 197, 197, 202, 202, 212, 212, 237, 237, 242, 242, 255, 255, 260, 260, 271, 271, 287, 287, 289, 289, 292, 292, 303, 303, 307, 307, 312, 312, 314, 314, 319, 319, 321, 321, 336, 336, 341, 341, 344, 344, 347, 347, 357, 357, 361, 361, 379, 379, 392, 392]}}, "density_of_states": {"bin_width_cm-1": 20, "percent_of_modes": [0, 1, 2, 3, 5, 8, 7, 4, 6, 6, 4, 3, 6, 4, 7, 11, 8, 8, 3, 3]}, "mean_frequency_cm-1": 229, "mean_frequency_by_element_cm-1": {"Mn": 176, "Ir": 143, "S": 276}, "debye_temperature_of_the_mean_frequency_K": 438, "widest_gap_cm-1": 6, "branch_groups": [{"branches": 56, "range_cm-1": [0, 295], "kinetic_energy_percent": {"S": 43, "Mn": 38, "Ir": 20}}, {"branches": 28, "range_cm-1": [301, 395], "kinetic_energy_percent": {"S": 86, "Mn": 10}}], "zero_point_energy_meV_per_atom": 42.5, "vibrational_free_energy_meV_per_atom": {"50 K": 42, "100 K": 40, "200 K": 26, "298 K": 3, "600 K": -110, "1000 K": -317}, "vibrational_entropy_J_per_K_mol_atoms": {"50 K": 2.1, "100 K": 7.5, "200 K": 18.5, "298 K": 26.9, "600 K": 43.3, "1000 K": 55.8}, "isochoric_heat_capacity_J_per_K_mol_atoms": {"50 K": 4.4, "100 K": 11.7, "200 K": 19.6, "298 K": 22.2, "600 K": 24.2, "1000 K": 24.7}, "isochoric_specific_heat_at_298_K_J_per_g_K": 0.362, "mean_on_site_force_constant_N_per_m": {"Mn": 120, "Ir": 301, "S": 157}, "rms_displacement_along_one_axis_at_298_K_Å": {"Mn": 0.092, "Ir": 0.069, "S": 0.085}, "rms_displacement_along_one_axis_at_0_K_Å": {"Mn": 0.046, "Ir": 0.029, "S": 0.048}, "rms_displacement_by_axis_at_298_K_Å": {"Mn": {"c": 0.092, "perpendicular to c": 0.092}, "Ir": {"c": 0.068, "perpendicular to c": 0.07}, "S": {"c": 0.086, "perpendicular to c": 0.084}}}, "ground_state": {"method": "r²SCAN", "program": "dft", "energy_above_hull_meV_per_atom": 55, "magnetic_order": "antiferromagnetic", "kind_of_order_is_decided_in_this_method": false}, "notes_on_the_results": {"notes": ["No Born charges could be had, so the LO–TO splitting is left out near Γ, and the top of each band of modes may be too low. So may the highest frequency, and any gap between the bands may be too wide or not be real.", "The zone's boundary is listed only where a wave doubles the cell. The softest mode there has 46% of its kinetic energy on Ir, 28% on S and 26% on Mn, and moves the atoms mostly perpendicular to c.", "The forces are those of its calculated antiferromagnetic order at 0 K.", "The remaining notes are on the crystal's structure and ground state.", "The magnetic order is undecided, since the lowest states are too close to rank with confidence.", "In its magnetic order, a distortion shifts atoms by up to 0.09 Å, which is averaged out in the structure that is given.", "The ground state's band edges weren't searched for again with spin–orbit coupling, so its gap with that may be too wide.", "Calculated moments can open a gap as narrow as this crystal's in one that is really a metal, as r²SCAN's do in TaSe₂, though a real gap may also be wider."]}, "run_times": {"this_property": ["r²SCAN single point, 190 runs (spin-polarised): from 71 s (56 atoms, 64 k-points) to 15 min (112 atoms, 32 k-points) on 16 vCPUs, summing to 16 h.", "PBEsol+U single point, 3 runs (56 atoms, spin-polarised): from 21 s (3×3×3 k-mesh) to 1.8 min (96 k-points) on 16 vCPUs (Intel Xeon), summing to 2.6 min.", "PBEsol+U search for the lowest filling of the orbitals (56 atoms, 2 k-points, spin-polarised, light settings): 41 s on 4 vCPUs (Intel Xeon).", "PBEsol+U relaxation (56 atoms, 36 k-points, spin-polarised, 7 steps): 66 s on 16 vCPUs (AMD EPYC).", "PBEsol+U single point with band energies (56 atoms, 96 k-points, bands at 53 k-points, spin-polarised): 5.2 min on 16 vCPUs (Intel Xeon).", "phonopy, phonon spectrum and thermal properties from given force constants (28 atoms): 2 s on 4 vCPUs (AMD EPYC).", "phonopy, phonon density of states from given force constants (28 atoms): 1 s on 4 vCPUs (AMD EPYC).", "phonopy, phonon dispersion from given force constants (28 atoms): 1 s on 4 vCPUs (AMD EPYC).", "Together these used 262 vCPU-hours."]}}